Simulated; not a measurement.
{"formula": "BaGa2SiS6", "space_group": "P1", "property": "refractive index and optical absorption", "method": {"name": "r²SCAN by independent particles, moved to HSE06's gap, without excitons, local fields, phonons or spin–orbit coupling", "program": "dft", "known_error": "In our tests on 54 crystals with direct gaps over 1.2 eV, it missed the refractive index measured below the gap by 3% on average, while Abbe numbers were about a quarter too high, and absorption near the edge was often only half the measured."}, "notes": ["The onsets share the error of HSE06's gap. In our tests on 150 semiconductors to which it gave 1 to 4 eV, HSE06 missed the measured gap by 0.3 eV on average, and was up to about 1 eV too narrow in ionic ones.", "Coordinates of k are in the reciprocal axes of the conventional cell.", "The remaining notes are on the crystal's structure and ground state.", "The gap in r²SCAN is typically 20 to 30% too narrow, by our tests."], "structure": {"cell": {"a": 6.167, "b": 6.251, "c": 6.412, "alpha": 99.25, "beta": 104.03, "gamma": 98.06}, "sites": [["Ba", "1a", 0, 0, 0], ["Ga", "1a", 0.5269, 0.3882, 0.8246], ["Ga", "1a", 0.7881, 0.527, 0.418], ["Si", "1a", 0.3709, 0.8157, 0.5566], ["S", "1a", 0.1132, 0.5954, 0.2998], ["S", "1a", 0.2443, 0.1177, 0.5805], ["S", "1a", 0.4237, 0.7284, 0.8695], ["S", "1a", 0.5669, 0.2587, 0.1388], ["S", "1a", 0.6794, 0.8636, 0.4655], ["S", "1a", 0.8668, 0.4395, 0.7527]], "relaxed_in": "r²SCAN", "starting_structure": "a calculated one from the Materials Project"}, "values": {"refractive_index_at_long_wavelengths": 2.27, "electronic_permittivity": 5.17, "refractive_index_at_589_nm": 2.36, "refractive_index_at_589_nm_by_polarisation": {"at 22° from a": 2.34, "at 43° from c": 2.35, "at 48° from b": 2.39}, "birefringence_at_long_wavelengths": 0.042, "birefringence_at_589_nm": 0.05, "abbe_number": 20, "onset_of_direct_absorption_at_1_per_μm_eV": 4.31, "onset_above_band_gap_eV": 0.47, "onset_of_direct_absorption_at_10_per_μm_eV": 4.57, "direct_absorption_at_589_nm_per_μm": 0, "efficiency_of_an_ideal_solar_cell_0.5_μm_thick_by_direct_absorption_percent": 0.0}, "ground_state": {"method": "r²SCAN", "program": "dft", "energy_above_hull_meV_per_atom": 0, "magnetic_order": "none"}, "notes_on_the_results": {"notes": ["Every transition is moved up by 0.60 eV, which makes the least direct gap 3.97 eV, as in HSE06. The band gap in HSE06 is 3.84 eV, and without phonons nothing is absorbed between the two.", "The transition across r²SCAN's least direct gap, at the zone-boundary point k = (0, 0.5, −0.5), is weak: its Kane energy 2|p|²/m is 0.13 eV, as a mean over polarisations. The first transition at that point whose mean Kane energy is 1 eV or more lies 1.61 eV higher.", "Direct absorption that is under 1 per μm, but can still matter in a thick piece, begins at the least direct gap of 3.97 eV.", "Some polarisation reaches 1 per μm at 4.22 eV, and at 4.42 eV all of them do, a spread of 0.20 eV. The first polarisation lies at 38° from a and the last at 41° from c, 83° apart.", "Up to 11 eV, the mean ε₂, smoothed, has a peak of 9.4 at 6.9 eV."]}, "run_times": {"this_property": ["HSE06 single point with band energies (10 atoms, 3×3×3 k-mesh, bands at 11 k-points): 22 s on 16 vCPUs (AMD EPYC).", "r²SCAN single point with independent-particle optics, 2 runs (10 atoms, 96 k-points): 33 s (1 k-point for the optics, 25 empty bands) and 5.8 min (49 empty bands) on 4 vCPUs (AMD EPYC).", "Together these used 31 vCPU-minutes."]}}